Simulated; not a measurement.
{"formula": "Tl3Mn2PaS6", "space_group": "C2/m", "property": "relaxed structure and formation energy", "method": {"name": "r²SCAN", "program": "dft", "known_error": "On compounds of Pa to Cm in our tests, with or without rVV10, it missed over 50 measured formation enthalpies by 0.07 to 0.08 eV per atom and 147 volumes by 2.2% on average. Its competing phases and elements may have used any of our builds. Put on one zero, their energies agreed within 0.13 meV per atom in nine of ten, but about one magnetic run in fifty ended in another state."}, "notes": ["A learned potential took the relaxation's first steps, and DFT finished it. No distortion of lower symmetry was looked for, except any that an order of spins or orbitals brings, so the crystal may be unstable against one.", "The values with spin–orbit coupling rest on a further run, with no atom moved and the spins started along c. All the others leave it out. With Pa to Cm we haven't tested the coupling's effect on the formation energy against measurement, and it can differ much between functionals and between programs.", "The hull is built from a list of measured and predicted phases of these elements, in the same method. Most of those were relaxed by a learned potential and then loosely by DFT, which in a few left the potential's cell as it was.", "In our tests the cohesive energies of 22 transition metals missed by 0.4 eV per atom on average, and a compound carries its elements' errors in proportion.", "In our tests the cohesive energies of Th to Cm missed by up to 1 eV per atom.", "Without spin–orbit coupling, which lowers free atoms of Tl, Pb, Bi and Po, the cohesive energy is too high.", "A label such as Tl1 counts that element's sites, in the structure's order.", "Our list of phases has no other structure of this formula, so none was compared.", "Few compounds of Pa have been made, so a missing competing phase is likelier than usual.", "Protactinium has no stable isotope, so this crystal is radioactive.", "Its gap is called direct or indirect in the zone of the magnetic cell, which is twice as large as the crystal's primitive cell and folds its bands.", "With spin–orbit coupling a gap in r²SCAN is usually too narrow, so it needn't be nearer the real one than the gap without.", "r²SCAN can choose the wrong magnetic order, or give one to a crystal that really has none."], "caution": "Some of these results are doubtful; see the notes after them.", "structure": {"cell": {"a": 6.608, "b": 11.452, "c": 7.869, "beta": 106.23}, "sites": [["Tl", "2a", 0, 0, 0], ["Tl", "4g", 0, 0.333, 0], ["Mn", "4h", 0, 0.1665, 0.5], ["Pa", "2d", 0, 0.5, 0.5], ["S", "4i", 0.227, 0, 0.6914], ["S", "8j", 0.2321, 0.3317, 0.6907]], "relaxed_in": "r²SCAN", "before_relaxation": {"source": "a calculated one from the Alexandria database", "space_group": "C2/m", "cell": {"a": 6.593, "b": 11.425, "c": 7.906, "beta": 106.12}, "sites": [["Tl", "2a", 0, 0, 0], ["Tl", "4g", 0, 0.334, 0], ["Mn", "4h", 0, 0.1667, 0.5], ["Pa", "2d", 0, 0.5, 0.5], ["S", "4i", 0.2238, 0, 0.6894], ["S", "8j", 0.233, 0.3304, 0.6896]]}}, "values": {"formation_energy_eV_per_atom": -1.094, "energy_above_hull_meV_per_atom": 0, "cohesive_energy_eV_per_atom": 4.16, "band_gap_eV": 1.23, "gap_is_direct": false, "least_direct_gap_eV": 1.25, "density_g_per_cm3": 6.66, "volume_Å3_per_atom": 23.83, "magnetic_order": "antiferromagnetic", "kind_of_order_is_decided_in_this_method": true, "net_moment_μB_per_formula_unit": 0.0, "formation_energy_with_spin_orbit_eV_per_atom": -1.063, "band_gap_with_spin_orbit_eV": 1.11, "dimensions_of_bonding": 3, "is_polar": false, "nearest_neighbours_Å": {"Mn–S": 2.62, "Pa–S": 2.65, "Tl–S": 3.19}, "neighbours": {"Tl1": "6 S (2 at 3.19 and 4 at 3.22 Å)", "Tl2": "6 S (2 at 3.19 and 4 at 3.22 Å)", "Mn": "6 S (4 at 2.62 and 2 at 2.63 Å) [MnS₆ octahedron, angles 87 to 93°]", "Pa": "6 S at 2.65 Å [PaS₆ octahedron, angles 87 to 93°]", "S1": "2 Mn at 2.62 Å, 1 Pa at 2.65 Å and 3 Tl (1 at 3.19 and 2 at 3.22 Å)", "S2": "2 Mn at 2.62 and 2.63 Å, 1 Pa at 2.65 Å and 3 Tl (1 at 3.19 and 2 at 3.22 Å)"}, "shortest_distances_of_other_pairs_Å": {"Tl–Tl": 3.81, "Mn–Mn": 3.81, "Mn–Pa": 3.81}, "lowest_mixture_of_other_formulas": [{"formula": "Tl3PaS4", "space_group": "Cmmm", "share_of_atoms": 0.667, "formation_energy_eV_per_atom": -1.062, "structure_is_from": "OQMD"}, {"formula": "MnS", "space_group": "F-43m", "share_of_atoms": 0.333, "formation_energy_eV_per_atom": -1.12, "structure_is_from": "the Materials Project"}], "energy_above_that_mixture_meV_per_atom": -13}, "notes_on_the_results": {"notes": ["Through its 6 S, each Tl shares edges with 6 Tl, 4 Mn and 2 Pa, and corners with 4 Mn and 2 Pa. Through its 6 S, Mn shares edges with 6 Tl, 3 Mn and 3 Pa, and corners with 6 Tl. Through its 6 S, Pa shares edges with 6 Tl and 6 Mn, and corners with 6 Tl.", "The formation energy is relative to hcp Tl, antiferromagnetic δ-Mn (lower in r²SCAN than its usual form), tetragonal Pa and orthorhombic S₈.", "The MnS in the mixture lies 45 meV per atom below its usual form, which is in space group Fm-3m (COD 9008675).", "Without a U, the gap in r²SCAN of a compound with moments on an open d shell can be several times too narrow."]}, "run_times": {"relaxation_and_ground_state": ["The learned potential PET-OMat, first guess at the structure, which DFT may not use (12 atoms): 9 s on 4 vCPUs (Intel Xeon).", "r²SCAN single point, 6 runs (12 atoms, spin-polarised): from 17 s to 35 s (both of those: 40 k-points, light settings) on 4 vCPUs (Intel Xeon), summing to 2.3 min.", "r²SCAN single point, 10 runs (24 atoms, spin-polarised, light settings): from 8 s (20 k-points) to 16 s (18 k-points) on 16 vCPUs (Intel Xeon), summing to 2.1 min.", "r²SCAN relaxation, 4 runs (spin-polarised): from 20 s (12 atoms, 80 k-points, 7 steps) to 62 s (24 atoms, 80 k-points, 4 steps) on 16 vCPUs, summing to 2.1 min.", "r²SCAN single point with band energies, 5 runs (24 atoms, spin-polarised): from 27 s (12 k-points, bands at 12 k-points) to 93 s (80 k-points, bands at 67 k-points) on 16 vCPUs (Intel Xeon), summing to 5.0 min.", "r²SCAN+SOC single point with band energies, 2 runs (24 atoms, 12 k-points): 27 s (bands at 12 k-points) and 45 s (with a search for the band edges over many further k-points) on 16 vCPUs.", "Together these used 2.9 vCPU-hours."]}}